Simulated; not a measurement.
{"formula": "Ti3Zn4", "space_group": "P6_3/m", "property": "orbital make-up of the electronic states", "method": {"name": "r²SCAN, with Löwdin's projections of the states", "program": "our DFT code", "known_error": "In our tests on 61 crystals, our DFT code and VASP agreed within 0.05 eV on a centre and 1 point on a share nine times in ten, but another choice of orbitals often changes a share by 10 to 60% of itself, and typically moves a centre by 0.1 eV, or by 0.3 for an early metal's d and 0.7 for a metal's p."}, "notes": ["Our DFT code projects the states on free atoms' orbitals, made orthogonal by Löwdin's method, and our own script averages over energy, so counts and shares are approximate.", "A shell's centre is the mean energy of the middle 80% of its filled states, over all its element's atoms, and its marks are the means around their 10% and 90% points. Its count includes its share of the bonds, so a formally empty shell has one too.", "In our tests against measurement (in arXiv:1505.05245 and arXiv:2007.11150), r²SCAN put the d states of Zn and Cd 1.6 to 3.2 eV too high.", "Energies are from the Fermi level, and states are counted down to −17 eV. A shell may have gaps between its marks, so its centre is a mean and needn't be a level. Weight in a distant band can pull a mark far out, and the centre too.", "Densities of states are of both spins, and are converged to about 5%, except beside narrow peaks and in dips. Those at the Fermi level are averaged over about 0.1 eV, so beside a steep edge they take in its tail.", "The rest of the states lies in shells that aren't named, such as most elements' outer s, or in no orbital, as between the atoms. Most metals' empty p shells aren't projected on, so their neighbours' counts and shares take in part of that weight.", "The remaining notes are on the crystal's structure and ground state.", "r²SCAN can give a metal moments that are too large, or that the real one lacks, and can choose the wrong order."], "caution": "The crystal's structure or ground state is in some doubt; see the notes after the results.", "values": {"filled_shells": {"Ti 3d": {"electrons_per_atom": 3.2, "centre_eV": -1.35, "lower_mark_eV": -4.2, "upper_mark_eV": -0.3}, "Zn 3d": {"electrons_per_atom": 9.9, "centre_eV": -7.37, "lower_mark_eV": -7.9, "upper_mark_eV": -7.0}}, "states_at_the_fermi_level_per_eV_per_atom": 0.54, "mean_states_per_eV_per_atom_in_ranges_from_the_fermi_level": {"−1.5 to 0 eV": 0.84, "−0.3 to 0 eV": 0.54, "0 to 0.3 eV": 0.61, "0 to 1.5 eV": 0.66}, "shares_at_the_fermi_level_percent": {"Ti 3d": 73, "Zn 3d": 1, "the rest": 25}, "states_at_the_fermi_level_per_eV_per_atom_of_its_element": {"Ti 3d": 0.92, "Zn 3d": 0.014}}, "structure": {"cell": {"a": 7.501, "c": 4.423}, "sites": [["Ti", "6h", 0.464, 0.0947, 0.25], ["Zn", "2c", "1/3", "2/3", 0.25], ["Zn", "6h", 0.0453, 0.812, 0.25]], "relaxed_in": "r²SCAN", "starting_structure": "a calculated one from the Open Quantum Materials Database"}, "ground_state": {"method": "r²SCAN", "program": "our DFT code", "energy_above_hull_meV_per_atom": 108, "magnetic_order": "ferrimagnetic", "kind_of_order_is_decided_in_this_method": false}, "notes_on_the_results": {"notes": ["Within 1.5 eV of the Fermi level the density of states, per eV and atom and averaged over about 0.1 eV, is highest (1.12) at −1.05 eV. It stays above half of that from −1.58 to −0.33 eV, which reaches beyond those 1.5 eV. Within 1.5 eV of the Fermi level it is lowest (0.49) at +0.65 eV.", "The remaining notes are on the crystal's structure and ground state.", "Another structure of this formula, one from Alexandria in space group R-3, lies 24 meV per atom below the crystal.", "The magnetic order is undecided, since the lowest states are too close to rank with confidence.", "In its magnetic order, a distortion strains the crystal by up to 0.4% and shifts atoms by up to 0.05 Å, which is averaged out in the structure that is given."]}, "run_times": {"this_property": ["Our DFT code, r²SCAN single point with density of states (28 atoms, 120 k-points, 675-point k-mesh for the density of states, spin-polarised): 12 min on 16 vCPUs (Intel Xeon)."]}}